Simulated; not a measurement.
{"series": "Oxygen vacancies in whole cells of amorphous In–Ga–Zn oxides with In:Zn = 2:1", "what_changes": "Ga's share of the cations, and the rate of cooling where the members' names differ in it", "about": "These values are gathered from the members' own records, and the series may have further members that aren't given here. A pair of members is compared in the methods that have both. The methods disagree on it if two put it in opposite orders, each by more than any stated margin, and it's otherwise too close to tell if one is within that margin. Signs are counted likewise. A percentage is null where the mean size is within the margin. Agreement between methods doesn't show that they're right.", "quantities": [{"quantity": "the mean over cells of the level (+2/0) between a cell's lowest forms, from the conduction edge, in eV", "methods_and_checks": ["Plane-wave PAW DFT, in periodic amorphous cells of about 72 metal atoms that a learned potential quenched and r²SCAN relaxed. r²SCAN found the structures, and the hybrids are single points there. DD-PBE0 has 1/ε∞ of exact exchange, and HISS is a double range-separated hybrid. \"HSE06, relaxed\" is no single point, but has each structure converged again in HSE06. The hybrids ran only at each cell's weightiest sites and saddles, of which there are mostly 10 to 25. The ionised vacancy's lowest site is the lowest of a search with a short anneal, net of any lasting gain that was found in the glass, and without changes that span the cell, which can lie lower. A neutral form counts only if it keeps its electrons, though one that gives them to the conduction band may lie lower. The methods share their cells, so they can agree on a difference that is only the cells' scatter, and the margin is only about one standard error of a difference. A formation energy has the Fermi level at the same method's conduction edge, with the atoms at rest, counts O from ½O₂ and H from ½H₂, and has Kumagai and Oba's correction for a charge's images, as the mean over the cell's converged structures at that charge. The level is the Fermi level at which the lowest forms that were found at the two charges tie, wherever they lie in the cell. It's counted from that edge, so one in the gap is negative. We found no measured thermodynamic level or formation energy of this defect in an amorphous film, so those and their trends with composition are unchecked. In crystalline ZnO, each method makes the vacancy deep, with no stable +1 charge, as is observed. Its filled level's depth there was 32% (1.0 eV) less than its absorption peak's energy in HSE06, which misses our bar of 0.8 eV, and 9 to 11% less in DD-PBE0 and HISS. With no bar set, 53 neutral vacancies' filled levels in amorphous InGaZnO₄ were compared with the mean optical depths of states in two sorts of transistor, which were put down to vacancies only by comparison with DFT. On average HSE06's were 17 and 31% too shallow, DD-PBE0's 36 and 13% too deep, and HISS's within 15%. HSE06's gap of amorphous InGaZnO₄ is 21% under measured ones, and DD-PBE0's and HISS's are 8 to 9% over."], "members": [{"member": "In:Ga:Zn = 2:0:1, cooled at 30 K/ps", "note": "8 cells have it, and the standard error is about 0.05. In 3 of those cells it rests on a trap that is shallow in r²SCAN, and half or more of such forms ionised in a larger cell.", "r²SCAN": 0.67, "HSE06": 0.54, "DD-PBE0": 0.25, "HISS": 0.3, "HSE06, relaxed": 0.51}, {"member": "In:Ga:Zn = 2:1:1, cooled at 10 K/ps", "note": "8 cells have it, and the standard error is about 0.06.", "r²SCAN": 0.47, "HSE06": 0.28, "DD-PBE0": -0.08, "HISS": 0.02, "HSE06, relaxed": 0.24}, {"member": "In:Ga:Zn = 2:3:1, cooled at 10 K/ps", "note": "7 cells have it, and the standard error is about 0.03.", "r²SCAN": 0.41, "HSE06": 0.17, "DD-PBE0": -0.24, "HISS": -0.13, "HSE06, relaxed": 0.11}], "agreement": {"margin": 0.08, "all methods": {"on_each_member's_sign": {"agree": 1, "disagree": 1, "too_close_to_tell": 1}, "on_each_pair's_order": {"agree": 2, "disagree": 0, "too_close_to_tell": 1}}, "HSE06 against r²SCAN": {"on_each_member's_sign": {"agree": 3, "disagree": 0}, "on_each_pair's_order": {"agree": 2, "disagree": 0, "too_close_to_tell": 1}, "mean_difference": -0.187, "mean_absolute_difference_as_percent_of_the_mean_size": 36.1, "mean_absolute_difference_in_changes_between_members_as_percent_of_their_mean_size": 42.3}, "DD-PBE0 against r²SCAN": {"on_each_member's_sign": {"agree": 1, "disagree": 1, "too_close_to_tell": 1}, "on_each_pair's_order": {"agree": 2, "disagree": 0, "too_close_to_tell": 1}, "mean_difference": -0.54, "mean_absolute_difference_as_percent_of_the_mean_size": 104.5, "mean_absolute_difference_in_changes_between_members_as_percent_of_their_mean_size": 88.5}, "HISS against r²SCAN": {"on_each_member's_sign": {"agree": 1, "disagree": 1, "too_close_to_tell": 1}, "on_each_pair's_order": {"agree": 2, "disagree": 0, "too_close_to_tell": 1}, "mean_difference": -0.453, "mean_absolute_difference_as_percent_of_the_mean_size": 87.7, "mean_absolute_difference_in_changes_between_members_as_percent_of_their_mean_size": 65.4}, "HSE06, relaxed against r²SCAN": {"on_each_member's_sign": {"agree": 3, "disagree": 0}, "on_each_pair's_order": {"agree": 2, "disagree": 0, "too_close_to_tell": 1}, "mean_difference": -0.23, "mean_absolute_difference_as_percent_of_the_mean_size": 44.5, "mean_absolute_difference_in_changes_between_members_as_percent_of_their_mean_size": 53.8}}}, {"quantity": "the mean over cells of a cell's lowest formation energy at charge +2, with the Fermi level at the conduction edge, in eV", "methods_and_checks": ["Plane-wave PAW DFT, in periodic amorphous cells of about 72 metal atoms that a learned potential quenched and r²SCAN relaxed. r²SCAN found the structures, and the hybrids are single points there. DD-PBE0 has 1/ε∞ of exact exchange, and HISS is a double range-separated hybrid. \"HSE06, relaxed\" is no single point, but has each structure converged again in HSE06. The hybrids ran only at each cell's weightiest sites and saddles, of which there are mostly 10 to 25. The ionised vacancy's lowest site is the lowest of a search with a short anneal, net of any lasting gain that was found in the glass, and without changes that span the cell, which can lie lower. A neutral form counts only if it keeps its electrons, though one that gives them to the conduction band may lie lower. The methods share their cells, so they can agree on a difference that is only the cells' scatter, and the margin is only about one standard error of a difference. A formation energy has the Fermi level at the same method's conduction edge, with the atoms at rest, counts O from ½O₂ and H from ½H₂, and has Kumagai and Oba's correction for a charge's images, as the mean over the cell's converged structures at that charge. The level is the Fermi level at which the lowest forms that were found at the two charges tie, wherever they lie in the cell. It's counted from that edge, so one in the gap is negative. We found no measured thermodynamic level or formation energy of this defect in an amorphous film, so those and their trends with composition are unchecked. In crystalline ZnO, each method makes the vacancy deep, with no stable +1 charge, as is observed. Its filled level's depth there was 32% (1.0 eV) less than its absorption peak's energy in HSE06, which misses our bar of 0.8 eV, and 9 to 11% less in DD-PBE0 and HISS. With no bar set, 53 neutral vacancies' filled levels in amorphous InGaZnO₄ were compared with the mean optical depths of states in two sorts of transistor, which were put down to vacancies only by comparison with DFT. On average HSE06's were 17 and 31% too shallow, DD-PBE0's 36 and 13% too deep, and HISS's within 15%. HSE06's gap of amorphous InGaZnO₄ is 21% under measured ones, and DD-PBE0's and HISS's are 8 to 9% over."], "members": [{"member": "In:Ga:Zn = 2:0:1, cooled at 30 K/ps", "note": "8 cells have it, and the standard error is about 0.07.", "r²SCAN": 1.15, "HSE06": 1.22, "DD-PBE0": 1.8, "HISS": 2.11, "HSE06, relaxed": 1.29}, {"member": "In:Ga:Zn = 2:1:1, cooled at 10 K/ps", "note": "8 cells have it, and the standard error is about 0.05.", "r²SCAN": 1.63, "HSE06": 1.77, "DD-PBE0": 2.52, "HISS": 2.66, "HSE06, relaxed": 1.86}, {"member": "In:Ga:Zn = 2:3:1, cooled at 10 K/ps", "note": "7 cells have it, and the standard error is about 0.07.", "r²SCAN": 1.9, "HSE06": 2.09, "DD-PBE0": 2.96, "HISS": 2.99, "HSE06, relaxed": 2.19}], "agreement": {"margin": 0.1, "all methods": {"on_each_member's_sign": {"agree": 3, "disagree": 0}, "on_each_pair's_order": {"agree": 3, "disagree": 0}}, "HSE06 against r²SCAN": {"on_each_member's_sign": {"agree": 3, "disagree": 0}, "on_each_pair's_order": {"agree": 3, "disagree": 0}, "mean_difference": 0.133, "mean_absolute_difference_as_percent_of_the_mean_size": 8.5, "mean_absolute_difference_in_changes_between_members_as_percent_of_their_mean_size": 16.0}, "DD-PBE0 against r²SCAN": {"on_each_member's_sign": {"agree": 3, "disagree": 0}, "on_each_pair's_order": {"agree": 3, "disagree": 0}, "mean_difference": 0.867, "mean_absolute_difference_as_percent_of_the_mean_size": 55.6, "mean_absolute_difference_in_changes_between_members_as_percent_of_their_mean_size": 54.7}, "HISS against r²SCAN": {"on_each_member's_sign": {"agree": 3, "disagree": 0}, "on_each_pair's_order": {"agree": 3, "disagree": 0}, "mean_difference": 1.03, "mean_absolute_difference_as_percent_of_the_mean_size": 65.8, "mean_absolute_difference_in_changes_between_members_as_percent_of_their_mean_size": 17.3}, "HSE06, relaxed against r²SCAN": {"on_each_member's_sign": {"agree": 3, "disagree": 0}, "on_each_pair's_order": {"agree": 3, "disagree": 0}, "mean_difference": 0.22, "mean_absolute_difference_as_percent_of_the_mean_size": 14.1, "mean_absolute_difference_in_changes_between_members_as_percent_of_their_mean_size": 20.0}}}, {"quantity": "the mean over cells of a cell's lowest formation energy at charge 0, with the Fermi level at the conduction edge, in eV", "methods_and_checks": ["Plane-wave PAW DFT, in periodic amorphous cells of about 72 metal atoms that a learned potential quenched and r²SCAN relaxed. r²SCAN found the structures, and the hybrids are single points there. DD-PBE0 has 1/ε∞ of exact exchange, and HISS is a double range-separated hybrid. \"HSE06, relaxed\" is no single point, but has each structure converged again in HSE06. The hybrids ran only at each cell's weightiest sites and saddles, of which there are mostly 10 to 25. The ionised vacancy's lowest site is the lowest of a search with a short anneal, net of any lasting gain that was found in the glass, and without changes that span the cell, which can lie lower. A neutral form counts only if it keeps its electrons, though one that gives them to the conduction band may lie lower. The methods share their cells, so they can agree on a difference that is only the cells' scatter, and the margin is only about one standard error of a difference. A formation energy has the Fermi level at the same method's conduction edge, with the atoms at rest, counts O from ½O₂ and H from ½H₂, and has Kumagai and Oba's correction for a charge's images, as the mean over the cell's converged structures at that charge. The level is the Fermi level at which the lowest forms that were found at the two charges tie, wherever they lie in the cell. It's counted from that edge, so one in the gap is negative. We found no measured thermodynamic level or formation energy of this defect in an amorphous film, so those and their trends with composition are unchecked. In crystalline ZnO, each method makes the vacancy deep, with no stable +1 charge, as is observed. Its filled level's depth there was 32% (1.0 eV) less than its absorption peak's energy in HSE06, which misses our bar of 0.8 eV, and 9 to 11% less in DD-PBE0 and HISS. With no bar set, 53 neutral vacancies' filled levels in amorphous InGaZnO₄ were compared with the mean optical depths of states in two sorts of transistor, which were put down to vacancies only by comparison with DFT. On average HSE06's were 17 and 31% too shallow, DD-PBE0's 36 and 13% too deep, and HISS's within 15%. HSE06's gap of amorphous InGaZnO₄ is 21% under measured ones, and DD-PBE0's and HISS's are 8 to 9% over."], "members": [{"member": "In:Ga:Zn = 2:0:1, cooled at 30 K/ps", "note": "8 cells have it, and the standard error is about 0.07.", "r²SCAN": 2.49, "HSE06": 2.3, "DD-PBE0": 2.31, "HISS": 2.7, "HSE06, relaxed": 2.3}, {"member": "In:Ga:Zn = 2:1:1, cooled at 10 K/ps", "note": "8 cells have it, and the standard error is about 0.09.", "r²SCAN": 2.57, "HSE06": 2.34, "DD-PBE0": 2.37, "HISS": 2.7, "HSE06, relaxed": 2.34}, {"member": "In:Ga:Zn = 2:3:1, cooled at 10 K/ps", "note": "8 cells have it, and the standard error is about 0.06.", "r²SCAN": 2.74, "HSE06": 2.46, "DD-PBE0": 2.51, "HISS": 2.78, "HSE06, relaxed": 2.46}], "agreement": {"margin": 0.13, "all methods": {"on_each_member's_sign": {"agree": 3, "disagree": 0}, "on_each_pair's_order": {"agree": 0, "disagree": 0, "too_close_to_tell": 3}}, "HSE06 against r²SCAN": {"on_each_member's_sign": {"agree": 3, "disagree": 0}, "on_each_pair's_order": {"agree": 1, "disagree": 0, "too_close_to_tell": 2}, "mean_difference": -0.233, "mean_absolute_difference_as_percent_of_the_mean_size": 9.0, "mean_absolute_difference_in_changes_between_members_as_percent_of_their_mean_size": 36.0}, "DD-PBE0 against r²SCAN": {"on_each_member's_sign": {"agree": 3, "disagree": 0}, "on_each_pair's_order": {"agree": 2, "disagree": 0, "too_close_to_tell": 1}, "mean_difference": -0.203, "mean_absolute_difference_as_percent_of_the_mean_size": 7.8, "mean_absolute_difference_in_changes_between_members_as_percent_of_their_mean_size": 20.0}, "HISS against r²SCAN": {"on_each_member's_sign": {"agree": 3, "disagree": 0}, "on_each_pair's_order": {"agree": 0, "disagree": 0, "too_close_to_tell": 3}, "mean_difference": 0.127, "mean_absolute_difference_as_percent_of_the_mean_size": 4.9, "mean_absolute_difference_in_changes_between_members_as_percent_of_their_mean_size": 68.0}, "HSE06, relaxed against r²SCAN": {"on_each_member's_sign": {"agree": 3, "disagree": 0}, "on_each_pair's_order": {"agree": 1, "disagree": 0, "too_close_to_tell": 2}, "mean_difference": -0.233, "mean_absolute_difference_as_percent_of_the_mean_size": 9.0, "mean_absolute_difference_in_changes_between_members_as_percent_of_their_mean_size": 36.0}}}, {"quantity": "the mean over cells of the long-range barrier at charge +2, in eV", "methods_and_checks": ["Plane-wave PAW DFT, in periodic amorphous cells of about 72 metal atoms that a learned potential quenched and r²SCAN relaxed. r²SCAN found the structures, and the hybrids are single points there. DD-PBE0 has 1/ε∞ of exact exchange, and HISS is a double range-separated hybrid. \"HSE06, relaxed\" is no single point, but has each structure converged again in HSE06. The hybrids ran only at each cell's weightiest sites and saddles, of which there are mostly 10 to 25. The ionised vacancy's lowest site is the lowest of a search with a short anneal, net of any lasting gain that was found in the glass, and without changes that span the cell, which can lie lower. A neutral form counts only if it keeps its electrons, though one that gives them to the conduction band may lie lower. The methods share their cells, so they can agree on a difference that is only the cells' scatter, and the margin is only about one standard error of a difference. D is the diffusivity of one defect of charge +2 on a cell's network of hops, and the barrier is that of the lowest way across it. D is the vacancy's, as the net flow of O that it carries, and not a tracer's. D at the edge is for the Fermi level at the conduction edge, if the ionised vacancy freely becomes the cell's lowest neutral one, which is assumed not to move. That one's hops would raise it, and a lower neutral form would lower it. It leaves out the charge +1, and the change in vibrations between those two. We found no measured barrier or rate that is known to be this defect's, so these values are unchecked. Models of films' anneals and transistors' drift that were built on like calculations have missed their tests against measurements."], "members": [{"member": "In:Ga:Zn = 2:0:1, cooled at 30 K/ps", "note": "8 cells have it, and the standard error is about 0.08.", "r²SCAN": 1.12, "HSE06": 1.15, "DD-PBE0": 1.15, "HISS": 1.31, "HSE06, relaxed": 1.16}, {"member": "In:Ga:Zn = 2:1:1, cooled at 10 K/ps", "note": "8 cells have it, and the standard error is about 0.07.", "r²SCAN": 1.32, "HSE06": 1.34, "DD-PBE0": 1.35, "HISS": 1.51, "HSE06, relaxed": 1.33}, {"member": "In:Ga:Zn = 2:3:1, cooled at 10 K/ps", "note": "7 cells have it, and the standard error is about 0.10.", "r²SCAN": 1.57, "HSE06": 1.56, "DD-PBE0": 1.59, "HISS": 1.72, "HSE06, relaxed": 1.54}], "agreement": {"margin": 0.15, "all methods": {"on_each_member's_sign": {"agree": 3, "disagree": 0}, "on_each_pair's_order": {"agree": 3, "disagree": 0}}, "HSE06 against r²SCAN": {"on_each_member's_sign": {"agree": 3, "disagree": 0}, "on_each_pair's_order": {"agree": 3, "disagree": 0}, "mean_difference": 0.0133, "mean_absolute_difference_as_percent_of_the_mean_size": 1.5, "mean_absolute_difference_in_changes_between_members_as_percent_of_their_mean_size": 8.9}, "DD-PBE0 against r²SCAN": {"on_each_member's_sign": {"agree": 3, "disagree": 0}, "on_each_pair's_order": {"agree": 3, "disagree": 0}, "mean_difference": 0.0267, "mean_absolute_difference_as_percent_of_the_mean_size": 2.0, "mean_absolute_difference_in_changes_between_members_as_percent_of_their_mean_size": 2.2}, "HISS against r²SCAN": {"on_each_member's_sign": {"agree": 3, "disagree": 0}, "on_each_pair's_order": {"agree": 3, "disagree": 0}, "mean_difference": 0.177, "mean_absolute_difference_as_percent_of_the_mean_size": 13.2, "mean_absolute_difference_in_changes_between_members_as_percent_of_their_mean_size": 8.9}, "HSE06, relaxed against r²SCAN": {"on_each_member's_sign": {"agree": 3, "disagree": 0}, "on_each_pair's_order": {"agree": 3, "disagree": 0}, "mean_difference": 0.00667, "mean_absolute_difference_as_percent_of_the_mean_size": 2.0, "mean_absolute_difference_in_changes_between_members_as_percent_of_their_mean_size": 15.6}}}, {"quantity": "the mean over cells of the formation energy at charge +2 at the top of the lowest way of hops across a cell, with the Fermi level at the conduction edge, in eV", "methods_and_checks": ["Plane-wave PAW DFT, in periodic amorphous cells of about 72 metal atoms that a learned potential quenched and r²SCAN relaxed. r²SCAN found the structures, and the hybrids are single points there. DD-PBE0 has 1/ε∞ of exact exchange, and HISS is a double range-separated hybrid. \"HSE06, relaxed\" is no single point, but has each structure converged again in HSE06. The hybrids ran only at each cell's weightiest sites and saddles, of which there are mostly 10 to 25. The ionised vacancy's lowest site is the lowest of a search with a short anneal, net of any lasting gain that was found in the glass, and without changes that span the cell, which can lie lower. A neutral form counts only if it keeps its electrons, though one that gives them to the conduction band may lie lower. The methods share their cells, so they can agree on a difference that is only the cells' scatter, and the margin is only about one standard error of a difference. A formation energy has the Fermi level at the same method's conduction edge, with the atoms at rest, counts O from ½O₂ and H from ½H₂, and has Kumagai and Oba's correction for a charge's images, as the mean over the cell's converged structures at that charge. The level is the Fermi level at which the lowest forms that were found at the two charges tie, wherever they lie in the cell. It's counted from that edge, so one in the gap is negative. We found no measured barrier or rate that is known to be this defect's, so these values are unchecked. Models of films' anneals and transistors' drift that were built on like calculations have missed their tests against measurements."], "members": [{"member": "In:Ga:Zn = 2:0:1, cooled at 30 K/ps", "note": "8 cells have it, and the standard error is about 0.06.", "r²SCAN": 2.27, "HSE06": 2.37, "DD-PBE0": 2.96, "HISS": 3.42, "HSE06, relaxed": 2.45}, {"member": "In:Ga:Zn = 2:1:1, cooled at 10 K/ps", "note": "8 cells have it, and the standard error is about 0.09.", "r²SCAN": 2.94, "HSE06": 3.11, "DD-PBE0": 3.87, "HISS": 4.17, "HSE06, relaxed": 3.19}, {"member": "In:Ga:Zn = 2:3:1, cooled at 10 K/ps", "note": "7 cells have it, and the standard error is about 0.07.", "r²SCAN": 3.47, "HSE06": 3.65, "DD-PBE0": 4.55, "HISS": 4.71, "HSE06, relaxed": 3.74}], "agreement": {"margin": 0.12, "all methods": {"on_each_member's_sign": {"agree": 3, "disagree": 0}, "on_each_pair's_order": {"agree": 3, "disagree": 0}}, "HSE06 against r²SCAN": {"on_each_member's_sign": {"agree": 3, "disagree": 0}, "on_each_pair's_order": {"agree": 3, "disagree": 0}, "mean_difference": 0.15, "mean_absolute_difference_as_percent_of_the_mean_size": 5.2, "mean_absolute_difference_in_changes_between_members_as_percent_of_their_mean_size": 6.7}, "DD-PBE0 against r²SCAN": {"on_each_member's_sign": {"agree": 3, "disagree": 0}, "on_each_pair's_order": {"agree": 3, "disagree": 0}, "mean_difference": 0.9, "mean_absolute_difference_as_percent_of_the_mean_size": 31.1, "mean_absolute_difference_in_changes_between_members_as_percent_of_their_mean_size": 32.5}, "HISS against r²SCAN": {"on_each_member's_sign": {"agree": 3, "disagree": 0}, "on_each_pair's_order": {"agree": 3, "disagree": 0}, "mean_difference": 1.21, "mean_absolute_difference_as_percent_of_the_mean_size": 41.7, "mean_absolute_difference_in_changes_between_members_as_percent_of_their_mean_size": 7.5}, "HSE06, relaxed against r²SCAN": {"on_each_member's_sign": {"agree": 3, "disagree": 0}, "on_each_pair's_order": {"agree": 3, "disagree": 0}, "mean_difference": 0.233, "mean_absolute_difference_as_percent_of_the_mean_size": 8.1, "mean_absolute_difference_in_changes_between_members_as_percent_of_their_mean_size": 7.5}}}, {"quantity": "the mean over cells of log10 of D, in cm²/s, at 300 °C", "methods_and_checks": ["Plane-wave PAW DFT, in periodic amorphous cells of about 72 metal atoms that a learned potential quenched and r²SCAN relaxed. r²SCAN found the structures, and the hybrids are single points there. DD-PBE0 has 1/ε∞ of exact exchange, and HISS is a double range-separated hybrid. \"HSE06, relaxed\" is no single point, but has each structure converged again in HSE06. The hybrids ran only at each cell's weightiest sites and saddles, of which there are mostly 10 to 25. The ionised vacancy's lowest site is the lowest of a search with a short anneal, net of any lasting gain that was found in the glass, and without changes that span the cell, which can lie lower. A neutral form counts only if it keeps its electrons, though one that gives them to the conduction band may lie lower. The methods share their cells, so they can agree on a difference that is only the cells' scatter, and the margin is only about one standard error of a difference. D is the diffusivity of one defect of charge +2 on a cell's network of hops, and the barrier is that of the lowest way across it. D is the vacancy's, as the net flow of O that it carries, and not a tracer's. D at the edge is for the Fermi level at the conduction edge, if the ionised vacancy freely becomes the cell's lowest neutral one, which is assumed not to move. That one's hops would raise it, and a lower neutral form would lower it. It leaves out the charge +1, and the change in vibrations between those two. We found no measured barrier or rate that is known to be this defect's, so these values are unchecked. Models of films' anneals and transistors' drift that were built on like calculations have missed their tests against measurements."], "members": [{"member": "In:Ga:Zn = 2:0:1, cooled at 30 K/ps", "note": "8 cells have it, and the standard error is about 0.7.", "r²SCAN": -10.4, "HSE06": -10.8, "DD-PBE0": -10.8, "HISS": -12.0, "HSE06, relaxed": -10.8}, {"member": "In:Ga:Zn = 2:1:1, cooled at 10 K/ps", "note": "8 cells have it, and the standard error is about 0.6.", "r²SCAN": -13.1}, {"member": "In:Ga:Zn = 2:3:1, cooled at 10 K/ps", "note": "7 cells have it, and the standard error is about 0.9.", "r²SCAN": -14.9, "HSE06": -14.9, "DD-PBE0": -14.9, "HISS": -15.6, "HSE06, relaxed": -14.7}]}, {"quantity": "the mean over cells of log10 of D at the edge, in cm²/s, at 300 °C", "methods_and_checks": ["Plane-wave PAW DFT, in periodic amorphous cells of about 72 metal atoms that a learned potential quenched and r²SCAN relaxed. r²SCAN found the structures, and the hybrids are single points there. DD-PBE0 has 1/ε∞ of exact exchange, and HISS is a double range-separated hybrid. \"HSE06, relaxed\" is no single point, but has each structure converged again in HSE06. The hybrids ran only at each cell's weightiest sites and saddles, of which there are mostly 10 to 25. The ionised vacancy's lowest site is the lowest of a search with a short anneal, net of any lasting gain that was found in the glass, and without changes that span the cell, which can lie lower. A neutral form counts only if it keeps its electrons, though one that gives them to the conduction band may lie lower. The methods share their cells, so they can agree on a difference that is only the cells' scatter, and the margin is only about one standard error of a difference. D is the diffusivity of one defect of charge +2 on a cell's network of hops, and the barrier is that of the lowest way across it. D is the vacancy's, as the net flow of O that it carries, and not a tracer's. D at the edge is for the Fermi level at the conduction edge, if the ionised vacancy freely becomes the cell's lowest neutral one, which is assumed not to move. That one's hops would raise it, and a lower neutral form would lower it. It leaves out the charge +1, and the change in vibrations between those two. We found no measured barrier or rate that is known to be this defect's, so these values are unchecked. Models of films' anneals and transistors' drift that were built on like calculations have missed their tests against measurements."], "members": [{"member": "In:Ga:Zn = 2:0:1, cooled at 30 K/ps", "note": "8 cells have it, and the standard error is about 0.7.", "r²SCAN": -10.4, "HSE06": -10.8, "DD-PBE0": -10.8, "HISS": -12.0, "HSE06, relaxed": -10.8}, {"member": "In:Ga:Zn = 2:1:1, cooled at 10 K/ps", "note": "8 cells have it, and the standard error is about 0.8.", "r²SCAN": -13.1}, {"member": "In:Ga:Zn = 2:3:1, cooled at 10 K/ps", "note": "7 cells have it, and the standard error is about 0.8.", "r²SCAN": -14.9, "HSE06": -14.9, "HSE06, relaxed": -14.7}]}]}